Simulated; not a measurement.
{"formula": "Cu3PSe2S2", "space_group": "Pmn2_1", "property": "point defect", "of": {"defect": "F on S's site"}, "method": {"name": "HSE06 supercell at one k-point, with the atoms held where r²SCAN left them after a search in PBEsol, and corrected for its size", "program": "VASP 6.6.1, with our DFT code for the band gap and the permittivities, and pydefect 0.10.1 for the correction"}, "notes": ["Charges from +1 to −1 were calculated, in a supercell of 64 atoms whose images lie 11.6 Å apart. There, at one mean-value k-point, away from Γ, VASP relaxed ten defect structures with PBEsol, and then, with r²SCAN, the best at each charge that the defect held. A relaxation stops, often at its first step in the second functional, once it is predicted to gain under 4 meV more in the first or 8 meV in the second, and that gain is counted. One that runs out of steps may have up to 50 meV left. The size correction (after Kumagai and Oba) uses a static permittivity of 11.4 to 11.8 by axis.", "Only the nearest neighbours are listed, so longer bonds may be left out.", "The remaining notes are on the crystal's structure and ground state.", "r²SCAN puts Cu's and Ag's filled d levels too high, so such a compound's gap is typically 0.6 to 1.1 eV too narrow, and can close."], "caution": "Some of these results are doubtful; see the notes after them.", "values": {"host_band_gap_eV": 1.57, "stable_charges": null, "transition_levels": [{"charges": "0/-1", "above_valence_band_eV": null, "below_conduction_band_eV": null}]}, "structure": {"cell": {"a": 7.371, "b": 6.509, "c": 6.238}, "sites": [["Cu", "2a", 0, 0.1721, 0], ["Cu", "4b", 0.2476, 0.3406, 0.4621], ["P", "2a", 0, 0.8188, 0.492], ["Se", "2a", 0, 0.1435, 0.6127], ["Se", "2a", 0, 0.8241, 0.1311], ["S", "4b", 0.2348, 0.6623, 0.6016]], "relaxed_in": "r²SCAN", "starting_structure": "a calculated one from the Materials Project"}, "ground_state": {"method": "r²SCAN", "program": "our DFT code", "energy_above_hull_meV_per_atom": 19, "magnetic_order": "none"}, "notes_on_the_results": {"notes": ["VASP then ran HSE06 on two of the defect's structures and on the perfect cell, with the atoms held. Those are the states that were stable in r²SCAN or might become so, and the hybrid hasn't tested any other charge. The valence-band top is the perfect cell's highest level, moved by r²SCAN's step from its k-point to the true top, and the gap of 1.6 eV is HSE06's by our DFT code.", "As the Fermi level rises through the gap, the defect's charge seems to go from 0 to −1. (0/−1) isn't settled, and came out shallow: no deeper state of its hole was found, and a hydrogen-like model with a calculated band mass of 0.61 free-electron masses binds it by roughly 0.061 eV. No positive state was found to be stable in the gap.", "Counting from the valence-band top, the study from r²SCAN's energies, in the same gap, has (0/−1) shallow, about 0.061 eV from the valence-band top by a hydrogen-like model. Not all of that study's levels are settled.", "At a charge of −1, it has 3 Cu at 2.08 to 2.14 Å, where S had 1 P at 2.12 Å and 3 Cu at 2.25 to 2.32 Å (of which 1 P is now 2.89 Å away), and lies 0.9 Å off the site.", "In HSE06 some of the charge is in a band at a charge of 0, so that state is left out.", "These further numbers aren't settled. A state at a charge of 0 isn't counted, since some of the charge is in a band. If it is counted, then by HSE06's own states, at 0 and −1, (0/−1) lies 0.28 eV above the valence-band top. The energy of so spread a hole depends on the cell. At its one k-point, the perfect crystal's highest filled level lies 0.15 eV below the valence-band top, and the hole gains up to 0.11 eV by exchange with itself.", "The study in r²SCAN has this doubt. By a count of its electrons it could be a donor, but no run at a positive charge gave a state that is counted. r²SCAN's valence band lies above HSE06's, and may cover a donor level. So any level near that band may be wrong, and a positive charge may be stable."], "on_the_method": {"known_error": "Twenty donors' levels were 0.13 eV from measured ones on average, but the eight deeper than 0.1 eV were 0.3 off and the worst 1.2."}}, "run_times": {"this_property": ["Our DFT code, r²SCAN single point (16 atoms, 36 k-points): 16 s on 4 vCPUs (Intel Xeon Platinum 8488C).", "Our DFT code, HSE06 single point with band energies (16 atoms, 54 k-points, bands at 3 k-points): 4.8 min on 16 vCPUs (Intel Xeon).", "Our DFT code, r²SCAN single point with band energies (16 atoms, 64 k-points, bands at 4 k-points): 5 s on 16 vCPUs (AMD EPYC).", "Our DFT code, r²SCAN DFPT Γ-point phonons, permittivity and Born charges with their ground state (16 atoms, 96 k-points, 504-point k-mesh for the density and further k-points of its own for the field's response): 4.5 min on 16 vCPUs (AMD EPYC).", "pydefect, finite-size charge corrections, 10 runs: 2 to 4 s each on 4 vCPUs, summing to 25 s.", "Its runs, timed or not, include those on the perfect crystal, and the semilocal search for the defect's structures."]}}